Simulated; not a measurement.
{"formula": "Hf5Ru4Al", "space_group": "P4/mmm", "property": "electric field gradients and quadrupole couplings", "method": {"name": "r²SCAN", "program": "dft", "known_error": "In our tests on 74 crystals, 83 quadrupole couplings of various elements lay typically 10% from the measured ones, and within 25% four times in five, though small ones can be far off."}, "notes": ["The gradients are for atoms at rest. Vzz is the tensor's principal value of largest size. A coupling is the size of eQVzz/h, for the isotope's tabulated quadrupole moment Q (Stone, IAEA, INDC(NDS)-0833, 2021). A site's number counts its element's sites in the structure's order.", "Spin–orbit coupling is left out, which can move the gradients at and beside Hf. In our tests it moved some heavy elements' by next to nothing, and Bi's in Bi₂Se₃ by over half."], "structure": {"cell": {"a": 3.248, "c": 16.287}, "sites": [["Hf", "1a", 0, 0, 0], ["Hf", "2g", 0, 0, 0.1967], ["Hf", "2g", 0, 0, 0.3921], ["Ru", "2h", 0.5, 0.5, 0.0988], ["Ru", "2h", 0.5, 0.5, 0.2973], ["Al", "1d", 0.5, 0.5, 0.5]], "relaxed_in": "r²SCAN", "starting_structure": "a calculated one from the Alexandria database"}, "values": {"sites": {"Hf1": {"Vzz_1e21_V_per_m2": -0.64, "asymmetry": 0.0, "isotope": "177Hf", "quadrupole_coupling_size_MHz": 52.3, "highest_NQR_line_MHz": 11.2}, "Hf2": {"Vzz_1e21_V_per_m2": -1.87, "asymmetry": 0.0, "isotope": "177Hf", "quadrupole_coupling_size_MHz": 152, "highest_NQR_line_MHz": 32.6}, "Hf3": {"Vzz_1e21_V_per_m2": 0.98, "asymmetry": 0.0, "isotope": "177Hf", "quadrupole_coupling_size_MHz": 79.5, "highest_NQR_line_MHz": 17.0}, "Ru1": {"Vzz_1e21_V_per_m2": -0.18, "asymmetry": 0.0, "isotope": "101Ru", "quadrupole_coupling_size_MHz": 2.05, "highest_NQR_line_MHz": 0.616}, "Ru2": {"Vzz_1e21_V_per_m2": -0.68, "asymmetry": 0.0, "isotope": "101Ru", "quadrupole_coupling_size_MHz": 7.56, "highest_NQR_line_MHz": 2.27}, "Al": {"Vzz_1e21_V_per_m2": -0.14, "asymmetry": 0.0, "Vzz_axis": "along c", "isotope": "27Al", "quadrupole_coupling_size_MHz": 0.501, "highest_NQR_line_MHz": 0.15}}}, "ground_state": {"method": "r²SCAN", "program": "dft", "energy_above_hull_meV_per_atom": 63, "magnetic_order": "none"}, "notes_on_the_results": {"notes": ["By Löwdin's projections, Al's p orbital along the axis of Vzz holds 0.87 electrons, and the two across it 0.80 each on average. These counts move charge from anions to cations, so they compare only between sites with like neighbours, and to about 0.03 electron. In our tests an imbalance of under 0.2 electron followed the gradient poorly.", "At Hf1, Hf2, Hf3, Ru1 and Ru2, a coarser mesh of k-points may change the gradient by up to a quarter, or by 0.04 × 10²¹ V/m² where it is small."]}, "run_times": {"this_property": ["r²SCAN single point with electric field gradients, 2 runs (10 atoms): 9 s (1,176 k-points) and 19 s (2,352 k-points) on 16 vCPUs (AMD EPYC).", "r²SCAN single point (10 atoms, 484 k-points): 35 s on 4 vCPUs (AMD EPYC).", "Together these used 9.8 vCPU-minutes."]}}